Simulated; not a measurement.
{"formula": "MgAl4S7", "space_group": "Pmn2_1", "property": "piezoelectric response", "method": {"name": "r²SCAN, from the Berry phases and stresses of strained cells, the Born charges and the vibrations at Γ, at 0 K", "program": "dft", "known_error": "In our tests of r²SCAN on three crystals like wurtzite, d₃₃ was 2 to 20% from the measured one, and a soft crystal's coefficients, or those whose electrons' and atoms' parts largely cancel, can be much further off."}, "notes": ["The coefficients are the independent ones of one domain, in Voigt's notation, with x along a and y in the plane of a and b. e is for a held strain, and d for a free crystal. Both change sign in the inverted crystal.", "The remaining notes are on the crystal's structure and ground state.", "The gap in r²SCAN is typically 20 to 30% too narrow, by our tests."], "values": {"largest_longitudinal_e_C_per_m2": 0.38, "largest_longitudinal_d_pC_per_N": 8.5, "largest_shear_d_pC_per_N": 19.4, "size_of_hydrostatic_d_pC_per_N": 5.4, "largest_longitudinal_g_mV_m_per_N": 108, "largest_thickness_coupling_k2_percent": 3.2, "largest_shear_thickness_coupling_k2_percent": 8.3, "largest_clamped_film_e31f_C_per_m2": 0.38, "largest_harvesting_figure_GPa": 1.9, "e_C_per_m2": {"e15": 0.37, "e24": 0.11, "e31": 0.27, "e32": 0.26, "e33": -0.04}, "d_pC_per_N": {"d15": 19.4, "d24": 10.7, "d31": 3.4, "d32": 3.4, "d33": -1.4}, "elastic_constants_GPa": {"C11": 71.9, "C12": 12.8, "C13": 12.2, "C22": 64.1, "C23": 0.8, "C33": 60.4, "C44": 10.5, "C55": 19.2, "C66": 19.5}}, "structure": {"cell": {"a": 15.02, "b": 6.208, "c": 6.127}, "sites": [["Mg", "2a", 0, 0.0545, 0], ["Al", "4b", 0.1195, 0.6416, 0.1253], ["Al", "4b", 0.2465, 0.8507, 0.637], ["S", "2a", 0, 0.7845, 0.2869], ["S", "4b", 0.1146, 0.7602, 0.7809], ["S", "4b", 0.1187, 0.2899, 0.2061], ["S", "4b", 0.2436, 0.8026, 0.2633]], "relaxed_in": "r²SCAN", "starting_structure": "a guess, made by putting other elements into another crystal's structure, and relaxing or resizing it with learned potentials"}, "ground_state": {"method": "r²SCAN", "program": "dft", "energy_above_hull_meV_per_atom": 83, "magnetic_order": "none"}, "notes_on_the_results": {"notes": ["The longitudinal e is largest in size along (x, y, z) = (0.82, 0.00, 0.57), at +0.38 C/m². Of that, −0.18 comes from the electrons with the atoms held, and +0.56 from the atoms' shifts.", "A plate's most nearly longitudinal thickness vibration has a coupling k² of up to 3.2%, with the plate's normal along (x, y, z) = (0.77, 0.00, 0.64). Along it, the static permittivity with the cell held is 8.1, and the stiffness against stretching is 60 GPa. A shear thickness vibration's k² is up to 8.3%, with the normal along a. Its motion is along (x, y, z) = (0.00, 0.00, 1.00), with an e of 0.37 C/m² in size and a stiffness at zero field of 19.2 GPa. The static permittivity along that normal is 9.0.", "In a film that its substrate holds in the plane, the transverse coefficient e₃₁,f, which is the charge on its faces for a stretch in the plane, is up to 0.38 C/m² in size, with the film's normal along (x, y, z) = (0.86, 0.00, 0.51). With that normal, e₃₁,f is −0.38 C/m² for a stretch along (x, y, z) = (−0.51, 0.00, 0.86), against +0.10 for one across that. Of the −0.38, +0.30 comes from the electrons with the atoms held, and −0.68 from the atoms' shifts. The harvesting figure e₃₁,f²/ε is up to 1.9 GPa, with the normal along (x, y, z) = (0.85, 0.00, 0.53), where the film's relative permittivity is 8.7.", "In size, the largest longitudinal d is 8.5 pC/N, along (x, y, z) = (0.83, 0.00, 0.56). The largest voltage coefficient g of a plate with electrodes on its faces, which is d over the free crystal's permittivity, both along its normal, is 108 mV m/N, along (x, y, z) = (0.80, 0.00, 0.60). The largest shear coefficient of any cut is 19.4 pC/N in size, with the field along a, and the shear in a plane that contains the field. The hydrostatic coefficient, which is the polarisation that an equal pressure on all sides gives, is 5.4 pC/N in size. For a field along the polar axis, in whichever sense gives the larger result, the least of the three principal strain coefficients is −1.4 pC/N."]}, "run_times": {"this_property": ["r²SCAN DFPT Γ-point phonons, permittivity and Born charges with their ground state (24 atoms, 18 k-points, further k-points of its own for the field's response): 2.0 min on 16 vCPUs (Intel Xeon).", "r²SCAN single point with Berry-phase polarisation, 7 runs (24 atoms, 32 k-points): 40 to 56 s each on 4 vCPUs (Intel Xeon), summing to 5.7 min.", "Together these used 55 vCPU-minutes."]}}